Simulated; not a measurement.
{"formula": "BaMg5Bi4", "space_group": "P-3m1", "property": "point defect", "of": {"defect": "Pr on Ba's site"}, "method": {"name": "r²SCAN+rVV10 supercell at one k-point, searched from several starting structures in PBEsol, corrected for its size, and set against HSE06's band edges, with the 4f electrons of Pr held in the core, as many as Pr³⁺ has", "program": "VASP 6.6.1, with our DFT code for the band edges and the permittivity, and pydefect 0.10.1 for the correction", "known_error": "This sort of defect wasn't checked systematically, but donors' levels deeper than 0.1 eV were 0.4 eV from measured ones on average, and anion vacancies' 0.6 eV; any level at which the 4f shell of Pr gains or loses an electron is missing, and so is any charge that needs one; formation energies were 0.5 eV off for Schottky and Frenkel pairs, nearly all in halides, and a like calculation of neutral oxygen vacancies was 0.8 eV off."}, "notes": ["Charges from +1 to −1 were calculated, in a supercell of 60 atoms whose images lie 9.5 Å apart. There, at one mean-value k-point, away from Γ, VASP relaxed ten defect structures with PBEsol, and then, with r²SCAN+rVV10, the best at each charge that the defect held. A relaxation stops, often at its first step in the second functional, once it is predicted to gain under 4 meV more in the first or 8 meV in the second, and that gain is counted. One that runs out of steps may have up to 50 meV left. The size correction (after Kumagai and Oba) uses a static permittivity of 23 to 24 by axis.", "Only the nearest neighbours are listed, so longer bonds may be left out.", "The remaining notes are on the crystal's structure and ground state.", "Without spin–orbit coupling, the gap in r²SCAN+rVV10 of a compound of Pb, Bi or Po can be far wider than the real one, as it is in PbTe and Bi₂Te₃.", "With spin–orbit coupling a gap in r²SCAN+rVV10 is usually too narrow, so it needn't be nearer the real one than the gap without."], "caution": "Some of these results are doubtful; see the notes after them.", "values": {"host_band_gap_eV": 0.59, "stable_charges": [1, 0], "transition_levels": [{"charges": "+1/0", "above_valence_band_eV": 0.58, "below_conduction_band_eV": 0.01, "kind": "shallow donor"}], "formation_energy_with_fermi_level_at_valence_band_top_eV": {"+1": -0.48, "0": 0.11}, "formation_energy_with_fermi_level_in_mid_gap_eV": -0.18, "growth_for_these_energies": {"favours_the_defect": "most", "chemical_potentials_from_elements_at_0_K_eV": {"Pr": -1.66, "Ba": -2.41}, "in_equilibrium_with": ["the phases into which the crystal would decompose, in its place", "elemental Mg", "solid Mg₃Bi₂ from the Materials Project", "solid BaMg₂Bi₂ from the Materials Project", "solid PrBi from the Materials Project"]}}, "structure": {"cell": {"a": 4.756, "c": 15.643}, "sites": [["Ba", "1a", 0, 0, 0], ["Mg", "1b", 0, 0, 0.5], ["Mg", "2d", "1/3", "2/3", 0.2048], ["Mg", "2d", "1/3", "2/3", 0.67], ["Bi", "2d", "1/3", "2/3", 0.3962], ["Bi", "2d", "1/3", "2/3", 0.8581]], "relaxed_in": "r²SCAN+rVV10", "starting_structure": "a calculated one, made by putting other elements into a structure from the Materials Project or the Crystallography Open Database and relaxing it with the learned potential PET-OMat"}, "ground_state": {"method": "r²SCAN+rVV10", "program": "our DFT code", "energy_above_hull_meV_per_atom": 7, "magnetic_order": "none"}, "notes_on_the_results": {"notes": ["Aligned by the mean electrostatic potential, HSE06's valence-band top lies 0.15 eV below r²SCAN+rVV10's, and its conduction-band bottom 0.02 eV below r²SCAN+rVV10's, whose gap is 0.46 eV with the supercell's settings. Spin–orbit coupling is left out, and may narrow that gap by up to about 1 eV. Unless it is said below, a deep level stays put while those edges move, so its depth changes by that edge's shift.", "The level (+1/0) is shallow: no deeper state of its electron was found by a search that began in PBEsol, and a hydrogen-like model with a calculated band mass of 0.3 free-electron masses binds it by under 0.01 eV.", "At a charge of +1, it has 6 Bi at 3.40 Å and 6 Mg at 4.23 Å, where Ba had 6 Bi at 3.53 Å and 6 Mg at 4.22 Å.", "These energies put the crystal 7 meV per atom above its competing phases of other formulas, which is within the functional's error, so it is taken as level with them, which narrows the chemical potentials' range or fixes them.", "The 4f electrons of Pr are held in the core, so any band edge, level or trapping that they would bring is left out. At a charge of −1 the extra electrons spread widely from each of the search's usual starting structures that settled in PBEsol, whose conduction band lies too low. So four distorted starting structures were relaxed again at a k-point where that band lies 0.55 eV higher. None gave a settled structure with those electrons localised in the gap. A DX centre isn't ruled out.", "With the Fermi level less than 0.48 eV above the valence-band top its energy is below zero, so it would form until it had pushed the Fermi level back."]}, "run_times": {"this_property": ["Our DFT code, r²SCAN single point, 2 runs (10 atoms): 6 s (36 k-points) and 8 s (144 k-points) on 4 vCPUs (AMD EPYC).", "Our DFT code, r²SCAN single point with band energies (10 atoms, 98 k-points, bands at 76 k-points): 11 s on 16 vCPUs (AMD EPYC).", "Our DFT code, r²SCAN single point with band energies, 3 runs (10 atoms, 98 k-points): from 8 s (bands at 5 k-points) to 12 s (bands at 26 k-points) on 4 vCPUs (AMD EPYC), summing to 31 s.", "Our DFT code, HSE06 single point with band energies (10 atoms, 72 k-points, bands at 1 k-point): 69 s on 16 vCPUs (AMD EPYC).", "Our DFT code, r²SCAN single point with band energies (10 atoms, 72 k-points, bands at 4 k-points): 5 s on 4 vCPUs (AMD EPYC).", "Our DFT code, r²SCAN DFPT Γ-point phonons, permittivity and Born charges with their ground state (10 atoms, 144 k-points, 1,125-point k-mesh for the density and further k-points of its own for the field's response): 2.6 min on 16 vCPUs (AMD EPYC).", "pydefect, finite-size charge corrections, 9 runs: 2 s each on 4 vCPUs (Intel Xeon), summing to 18 s.", "Its runs, timed or not, include those on the perfect crystal, and any on an element, but not those behind its hull of competing phases."]}}